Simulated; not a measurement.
{"formula": "SrHfS3", "space_group": "Pnma", "property": "point defect", "of": {"defect": "interstitial H"}, "method": {"name": "HSE06 supercell at one k-point, with the atoms held where r²SCAN left them after a search in PBEsol, and corrected for its size", "program": "VASP 6.6.1, with our DFT code for the band gap and the permittivities, and pydefect 0.10.1 for the correction", "known_error": "Hydrogen's levels were 0.09 eV from measured ones on average in eight semiconductors."}, "notes": ["Charges from +1 to −1 were calculated, in a supercell of 60 atoms whose images lie 9.8 Å apart. There, at one mean-value k-point, away from Γ, VASP relaxed twelve defect structures with PBEsol, and then, with r²SCAN, the best at each charge that the defect held. A relaxation stops, often at its first step in the second functional, once it is predicted to gain under 4 meV more in the first or 8 meV in the second, and that gain is counted. One that runs out of steps may have up to 50 meV left. The size correction (after Kumagai and Oba) uses a static permittivity of 36 to 40 by axis.", "Only its likeliest places were calculated, so a lower one may have been missed. Only the nearest neighbours are listed, so longer bonds may be left out.", "The remaining notes are on the crystal's structure and ground state.", "The gap in r²SCAN is typically 20 to 30% too narrow, by our tests.", "With spin–orbit coupling a gap in r²SCAN is usually too narrow, so it needn't be nearer the real one than the gap without."], "caution": "The crystal's structure or ground state is in some doubt; see the notes after the results.", "structure": {"cell": {"a": 7.088, "b": 9.746, "c": 6.741}, "sites": [["Sr", "4c", 0.0768, 0.25, 0.4768], ["Hf", "4a", 0, 0, 0], ["S", "4c", 0.4823, 0.25, 0.5941], ["S", "8d", 0.1981, 0.548, 0.694]], "relaxed_in": "r²SCAN", "starting_structure": "a calculated one from the Materials Project"}, "values": {"host_band_gap_eV": 2.32, "stable_charges": [1, -1], "transition_levels": [{"charges": "+1/-1", "above_valence_band_eV": 2.2, "below_conduction_band_eV": 0.12}]}, "ground_state": {"method": "r²SCAN", "program": "our DFT code", "energy_above_hull_meV_per_atom": 7, "magnetic_order": "none"}, "notes_on_the_results": {"notes": ["VASP then ran HSE06 on two of the defect's structures and on the perfect cell, with the atoms held. Those are the states that were stable in r²SCAN or might become so, and the hybrid hasn't tested any other charge. The valence-band top is the perfect cell's highest level, moved by r²SCAN's step from its k-point to the true top, and the gap of 2.3 eV is HSE06's by our DFT code. These values leave out spin–orbit coupling, which narrows the ground state's gap by 0.11 eV.", "As the Fermi level rises through the gap, the defect's charge goes from +1 to −1. (+1/−1) lies 2.20 eV above the valence-band top and 0.12 eV below the conduction-band bottom. It takes more than one electron at once (negative U), and there the charge 0 lies 0.12 eV higher by a hydrogen-like estimate.", "Counting from the valence-band top, the study from r²SCAN's energies, in the same gap, has (+1/−1) at 2.15 eV.", "At a charge of +1, it has 1 S at 1.35 Å. At a charge of −1, it has 1 Hf at 1.80 Å and 1 Sr at 2.23 Å.", "The remaining notes are on the crystal's structure and ground state.", "The crystal lies 7 meV per atom above another structure of this formula, one from OQMD in space group Pnma too but with its atoms arranged differently."]}, "run_times": {"this_property": ["Our DFT code, r²SCAN single point (20 atoms, 24 k-points): 33 s on 4 vCPUs (AMD EPYC).", "Our DFT code, HSE06 single point with band energies (20 atoms, 24 k-points, bands at 5 k-points): 4.3 min on 16 vCPUs (AMD EPYC).", "Our DFT code, r²SCAN single point with band energies (20 atoms, 54 k-points, bands at 4 k-points): 37 s on 4 vCPUs (AMD EPYC).", "Our DFT code, r²SCAN DFPT Γ-point phonons, permittivity and Born charges with their ground state (20 atoms, 36 k-points, further k-points of its own for the field's response): 3.1 min on 16 vCPUs (AMD EPYC).", "pydefect, finite-size charge corrections, 14 runs: 2 to 3 s each on 4 vCPUs (AMD EPYC), summing to 30 s.", "Its runs, timed or not, include those on the perfect crystal, and the semilocal search for the defect's structures."]}}